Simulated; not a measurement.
{"formula": "FeNi2", "space_group": "Cmcm", "property": "electric field gradients and quadrupole couplings", "method": {"name": "r²SCAN", "program": "our DFT code", "known_error": "In our tests on 74 crystals, none a known magnet or with a U, 83 quadrupole couplings lay typically 10% from the measured ones, but small ones can be far off, and in four salts with nearly degenerate d orbitals Fe's Mössbauer splittings were mostly 1.6 to 3 times too large."}, "notes": ["The gradients are for atoms at rest. Vzz is the tensor's principal value of largest size. A coupling is the size of eQVzz/h, for the isotope's tabulated quadrupole moment Q (Stone, IAEA, INDC(NDS)-0833, 2021). A site's number counts its element's sites in the structure's order.", "The gradients are those of the magnetic state, whose order, uneven filling of the orbitals or slight distortion can give a site a gradient or an asymmetry that the structure's symmetry forbids. Where it makes a site's atoms differ, the largest is given. An NQR line leaves out the hyperfine field of that order, which would split it.", "The remaining notes are on the crystal's structure and ground state.", "r²SCAN puts the magnetic metals Cr, Fe and Co too low in energy beside many of their compounds, so one that has been made can seem unstable, most of all where that element is among its competing phases.", "r²SCAN can give a metal moments that are too large, or that the real one lacks, and can choose the wrong order."], "caution": "Some of these results are doubtful; see the notes after them.", "values": {"sites": {"Fe": {"Vzz_1e21_V_per_m2": -0.95, "asymmetry": 0.83}, "Ni1": {"Vzz_1e21_V_per_m2": -1.17, "asymmetry": 0.51, "Vzz_axis": "along a", "isotope": "61Ni", "quadrupole_coupling_size_MHz": 4.6, "highest_NQR_line_MHz": 2.4}, "Ni2": {"Vzz_1e21_V_per_m2": -2.02, "asymmetry": 0.2, "Vzz_axis": "along b", "isotope": "61Ni", "quadrupole_coupling_size_MHz": 7.9, "highest_NQR_line_MHz": 3.98}}}, "structure": {"cell": {"a": 3.491, "b": 10.627, "c": 3.553}, "sites": [["Fe", "4c", 0, 0.0887, 0.25], ["Ni", "4c", 0, 0.4176, 0.25], ["Ni", "4c", 0, 0.7497, 0.25]], "relaxed_in": "r²SCAN", "starting_structure": "a calculated one from the Alexandria database"}, "ground_state": {"method": "r²SCAN", "program": "our DFT code", "energy_above_hull_meV_per_atom": 21, "magnetic_order": "ferromagnetic"}, "notes_on_the_results": {"notes": ["By Löwdin's projections, Ni1's d orbitals hold 8.81 electrons, and dxy + dx²−y² − (dxz + dyz)/2 − dz² is −0.05, with z along the axis of Vzz; Ni2's d orbitals hold 8.82 electrons, and dxy + dx²−y² − (dxz + dyz)/2 − dz² is −0.06, with z along the axis of Vzz. These counts move charge from anions to cations, so they compare only between sites with like neighbours, and to about 0.03 electron. A positive imbalance makes Vzz more positive, but uneven p orbitals, which aren't counted, often outweigh it.", "The gradient at Ni1 and Ni2 is less sure than the known error says. In our repeats of gradients over 0.3 × 10²¹ V/m² that passed our other checks, our DFT code's and VASP's sizes differed by over a quarter at 17 of 48 sites of Ni and 12 of 44 of Ir, against 4% of all others.", "At Fe, a coarser mesh of k-points may change the gradient by up to a quarter, or by 0.04 × 10²¹ V/m² where it is small.", "Where the asymmetry is near 1, Vzz's sign and axis say little.", "The remaining notes are on the crystal's structure and ground state.", "Another structure of this formula, one from Alexandria in space group I4_1/amd, lies 5 meV per atom below the crystal."]}, "run_times": {"this_property": ["Our DFT code, r²SCAN single point with electric field gradients, 2 runs (6 atoms, spin-polarised): 55 s (2,808 k-points) and 76 s (5,760 k-points) on 16 vCPUs (AMD EPYC).", "Our DFT code, r²SCAN single point (6 atoms, 1,344 k-points, spin-polarised): 93 s on 4 vCPUs (AMD EPYC).", "Together these used 41 vCPU-minutes."]}}